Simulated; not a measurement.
{"formula": "NiTa2O6", "space_group": "P4_2/mnm", "property": "dielectric response", "method": {"name": "PBEsol+U (U = 6.2 eV on Ni) perturbation theory, at 0 K, in its magnetic order and averaged over that order's domains", "program": "dft", "known_error": "In our tests of PBEsol on magnetic insulators, nearly all with a U, the electronic permittivity was typically 17% above the measured one (17 crystals, whose mean errors ran from 5 to 40%), and the static one typically 15% off, mostly too high, and at worst by about 43% (19, many measured at room temperature)."}, "notes": ["The indices and the reflectance, at normal incidence, hold well below the gap and above the vibrations, and the polarisability is by Clausius and Mossotti's relation. A single permittivity is a mean over directions, and the single index and the reflectance follow from the mean electronic permittivity. The principal indices are listed lowest first, and the birefringence is their spread.", "Tensors have x along a and y in the plane of a and b, and a Born tensor is that of the atom at its site's listed position, with a row for each direction of the field. An element's sites are numbered in the structure's order.", "The listed frequencies are harmonic, at Γ and transverse, with each degenerate set given once. Stability away from Γ wasn't calculated.", "The values leave out spin–orbit coupling.", "The remaining notes are on the crystal's structure and ground state.", "In our tests on oxides of divalent Mn or Ni, the gap in r²SCAN with a U was mostly too narrow, by up to 1.8 eV.", "r²SCAN+U can choose the wrong magnetic order, or give one to a crystal that really has none."], "structure": {"cell": {"a": 4.73, "c": 9.114}, "sites": [["Ni", "2a", 0, 0, 0], ["Ta", "4e", 0, 0, 0.3314], ["O", "4f", 0.31, 0.31, 0], ["O", "8j", 0.2971, 0.2971, 0.3255]], "relaxed_in": "r²SCAN+U (U = 2.4 eV on Ni)", "starting_structure": "a measured one from the Crystallography Open Database"}, "values": {"static_permittivity": 30.6, "electronic_permittivity": 5.66, "ionic_permittivity": 25.0, "refractive_index": 2.38, "principal_refractive_indices": [2.34, 2.34, 2.453], "birefringence": 0.113, "reflectance_below_the_gap": 0.166, "electronic_polarisability_Å3_per_formula_unit": 14.8, "static_permittivity_tensor": [[28.4, 0, 0], [0, 28.4, 0], [0, 0, 35.2]], "electronic_permittivity_tensor": [[5.48, 0, 0], [0, 5.48, 0], [0, 0, 6.02]], "born_charges_e": [{"site": "Ni", "mean": 2.33, "tensor": [[2.23, 0.36, 0], [0.36, 2.23, 0], [0, 0, 2.54]]}, {"site": "Ta", "mean": 7.35, "tensor": [[7.01, 0.88, 0], [0.88, 7.01, 0], [0, 0, 8.04]]}, {"site": "O1", "mean": -2.69, "tensor": [[-2.0, -0.81, 0], [-0.81, -2.0, 0], [0, 0, -4.06]]}, {"site": "O2", "mean": -2.92, "tensor": [[-3.06, -1.83, 0.82], [-1.83, -3.06, 0.82], [0.7, 0.7, -2.63]]}], "infrared_active_frequencies_cm-1": [134, 192, 235, 239, 244, 278, 303, 427, 503, 537, 571, 849], "permittivity_that_each_adds": [0.07, 2.78, 6.6, 2.59, 1.12, 8.42, 0.01, 0.29, 2.0, 0.17, 0.91, 0.02], "other_optical_frequencies_cm-1": [32, 121, 130, 173, 203, 210, 210, 232, 236, 246, 318, 380, 404, 409, 410, 439, 469, 523, 569, 622, 635, 676, 679, 685, 871], "highest_polar_longitudinal_frequency_cm-1": 860}, "measured": ["Measured: static permittivity 25 (ceramic, at microwave frequencies).", "Measured: static permittivity 25 (ceramic, microwave frequency)."], "ground_state": {"method": "r²SCAN+U", "program": "dft", "energy_above_hull_meV_per_atom": 0, "magnetic_order": "antiferromagnetic"}, "notes_on_the_results": {"notes": ["Perturbation theory here doesn't take r²SCAN+U with spin, so the crystal was relaxed again in PBEsol+U, with a U of 6.2 eV on Ni. These results are for that crystal, and the structure that is given is the one from which it began. The new cell is 0.2% smaller, and its gap on the k-mesh is 2.94 eV.", "Of the 25.0 that the ions add to the mean permittivity, 8.42 comes from the vibration at 278 cm⁻¹ (kinetic energy 73% O and 20% Ni), 6.60 from that at 235 cm⁻¹ (39% Ni, 35% O and 26% Ta) and 2.78 from that at 192 cm⁻¹ (61% Ni, 25% Ta and 14% O). The polar vibrations' mean frequency, weighted by what each adds and taken over inverse squares, is 256 cm⁻¹.", "The lowest optical vibration's kinetic energy is 99% Ta, and the highest one's 99% O.", "The structure's symmetry forbids piezoelectricity."]}, "run_times": {"this_property": ["PBEsol+U single point (36 atoms, 24 k-points, spin-polarised): 49 s on 4 vCPUs (AMD EPYC).", "PBEsol+U single point (36 atoms, 90 k-points, spin-polarised): 35 s on 16 vCPUs (AMD EPYC).", "PBEsol+U relaxation (36 atoms, 24 k-points, spin-polarised, 6 steps): 95 s on 16 vCPUs (Intel Xeon).", "PBEsol+U single point with band energies, 2 runs (36 atoms, 90 k-points, spin-polarised): 51 s (bands at 15 k-points) and 3.4 min (bands at 55 k-points) on 16 vCPUs (AMD EPYC).", "PBEsol+U DFPT Γ-point phonons, permittivity and Born charges with their ground state (36 atoms, 24 k-points, 96-point k-mesh for the field's response in a reduced basis, spin-polarised): 44 min on 16 vCPUs (AMD EPYC).", "Together these used 13 vCPU-hours."]}}